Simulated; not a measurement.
{"formula": "Ba2IrAl2", "space_group": "R-3m", "property": "electric field gradients and quadrupole couplings", "method": {"name": "r²SCAN", "program": "dft", "known_error": "These runs use the DFT code's usual PAW data, as the ground state did."}, "notes": ["The gradients are for atoms at rest. Vzz is the tensor's principal value of largest size. A coupling is the size of eQVzz/h, for the isotope's tabulated quadrupole moment Q (Stone, IAEA, INDC(NDS)-0833, 2021).", "Spin–orbit coupling is left out, which can move the gradients at and beside Ir. In our tests it moved some heavy elements' by next to nothing, and Bi's in Bi₂Se₃ by over half.", "The gradients are those of the magnetic state, whose order, uneven filling of the orbitals or slight distortion can give a site a gradient or an asymmetry that the structure's symmetry forbids. Where it makes a site's atoms differ, the largest is given. An NQR line leaves out the hyperfine field of that order, which would split it.", "The remaining notes are on the crystal's structure and ground state.", "r²SCAN can give a metal moments that are too large, or that the real one lacks, and can choose the wrong order."], "caution": "Some of these results are doubtful; see the notes after them.", "values": {"sites": {"Ba": {"Vzz_1e21_V_per_m2": -3.74, "asymmetry": 0.0, "isotope": "137Ba", "quadrupole_coupling_size_MHz": 21.4, "highest_NQR_line_MHz": 10.7}, "Ir": {"Vzz_1e21_V_per_m2": 11.8, "asymmetry": 0.0, "Vzz_axis": "along c", "isotope": "191Ir", "quadrupole_coupling_size_MHz": 233, "highest_NQR_line_MHz": 116}, "Al": {"Vzz_1e21_V_per_m2": 4.24, "asymmetry": 0.0, "isotope": "27Al", "quadrupole_coupling_size_MHz": 15.0, "highest_NQR_line_MHz": 4.51}}}, "structure": {"cell": {"a": 4.319, "c": 29.687}, "sites": [["Ba", "6c", 0, 0, 0.4326], ["Ir", "3a", 0, 0, 0], ["Al", "6c", 0, 0, 0.3167]], "relaxed_in": "r²SCAN", "starting_structure": "a calculated one from the Alexandria database"}, "ground_state": {"method": "r²SCAN", "program": "dft", "energy_above_hull_meV_per_atom": null, "magnetic_order": "antiferromagnetic"}, "notes_on_the_results": {"notes": ["The gradient at Ir is less sure than the known error says.", "At Ba and Al, a coarser mesh of k-points may change the gradient by up to a quarter, or by 0.04 × 10²¹ V/m² where it is small.", "The remaining notes are on the crystal's structure and ground state.", "We don't give the energy above the hull, which is in doubt."]}, "run_times": {"this_property": ["r²SCAN single point with electric field gradients (10 atoms, 1,568 k-points, spin-polarised): 2.1 min on 16 vCPUs (Intel Xeon).", "r²SCAN single point with electric field gradients on a coarser k-mesh as a check, 3 runs (10 atoms, 675 k-points, spin-polarised): 2.0 to 5.0 min each on 4 vCPUs (Intel Xeon), summing to 9.7 min.", "r²SCAN search for the lowest filling of the orbitals with electric field gradients on a coarser k-mesh as a check (10 atoms, 675 k-points, spin-polarised): 4.4 min on 4 vCPUs (Intel Xeon).", "Together these used 90 vCPU-minutes."]}}